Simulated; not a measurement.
{"formula": "ScV2O6", "space_group": "Cm", "property": "a calculation that gave no result", "of": {"calculation": "a slab", "settings": {"faces": 3, "most_electrons": 3000, "hybrid_electrons": 1200, "states": true, "thickness": 12, "hybrid": true}, "face": "(1 1 -2)"}, "method": {"name": "a slab, for the crystal as relaxed in r²SCAN+U (U = 1 eV on V)", "program": "dft"}, "notes": ["Those differ slightly, which adds to the error of any difference between the runs, and can by itself fail a check.", "The remaining notes are on the crystal's structure and ground state.", "r²SCAN+U can choose the wrong magnetic order, or give one to a crystal that really has none.", "A U can give moments to a compound with one d electron that really has none, as it does the metal SrVO₃, and VO₂, whose ions really pair."], "caution": "The crystal's structure or ground state is in some doubt; see the notes after the results.", "structure": {"cell": {"a": 10.079, "b": 3.489, "c": 6.944, "beta": 100}, "sites": [["Sc", "2a", 0, 0, 0], ["V", "2a", 0.2389, 0, 0.6654], ["V", "2a", 0.7427, 0, 0.3028], ["O", "2a", 0.0962, 0, 0.7479], ["O", "2a", 0.1959, 0, 0.3747], ["O", "2a", 0.3692, 0, 0.8594], ["O", "2a", 0.6008, 0, 0.0918], ["O", "2a", 0.7718, 0, 0.5945], ["O", "2a", 0.8866, 0, 0.2184]], "relaxed_in": "r²SCAN+U (U = 1 eV on V)", "starting_structure": "a calculated one from the Alexandria database"}, "ground_state": {"method": "r²SCAN+U", "program": "dft", "energy_above_hull_meV_per_atom": 56, "magnetic_order": "ferromagnetic", "kind_of_order_is_decided_in_this_method": false}, "notes_on_the_results": {"notes": ["The slab of (1 1 -2) gave no values. A run needed more time or memory than it was given.", "The remaining notes are on the crystal's structure and ground state.", "The magnetic order is undecided, since the lowest states are too close to rank with confidence."]}, "run_times": {"this_calculation": ["The learned potential PET-OMat, first guess at the structure, which DFT may not use (9 atoms): 9 s on 4 vCPUs (Intel Xeon).", "The learned potential PET-OMat, screening and relaxations of candidate slabs, 3 runs (at most 96 atoms): from 52 s (1 face) to 7.2 min (14 faces) on 16 vCPUs (AMD EPYC), summing to 10 min.", "r²SCAN+U single point, 14 runs (spin-polarised): from 15 s (9 atoms, 405 k-points) to 13 min (72 atoms, 18 k-points, cell with vacuum) on 16 vCPUs (AMD EPYC), summing to 49 min.", "r²SCAN+U single point (9 atoms, 252 k-points, spin-polarised): 43 s on 4 vCPUs (AMD EPYC).", "r²SCAN+U single point, with its SCF unconverged, 2 runs (72 atoms, 66 k-points, spin-polarised, cell with vacuum): 2.0 to 3.8 h each on 32 vCPUs (AMD EPYC).", "r²SCAN+U single point, out of memory (72 atoms, 66 k-points, spin-polarised, cell with vacuum): 11 s on 32 vCPUs (AMD EPYC).", "r²SCAN+U single point (27 atoms, 81 k-points, spin-polarised, cell with vacuum): 6.0 min on 16 vCPUs (AMD EPYC).", "r²SCAN+U relaxation in a fixed cell, 10 runs (spin-polarised): from 38 s (9 atoms, 288 k-points, 8 steps) to 9.7 min (27 atoms, 77 k-points, cell with vacuum, 18 steps) on 16 vCPUs (AMD EPYC), summing to 34 min.", "r²SCAN+U single point with band energies (45 atoms, 112 k-points, bands at 38 k-points, spin-polarised, cell with vacuum): 6.2 min on 16 vCPUs (AMD EPYC).", "r²SCAN+U single point with band energies, 2 runs (9 atoms, bands at 1 k-point, spin-polarised): 12 s (60 k-points) and 22 s (162 k-points) on 4 vCPUs (AMD EPYC).", "HSE06 single point with band energies (9 atoms, 60 k-points, bands at 3 k-points, spin-polarised): 28 s on 16 vCPUs (AMD EPYC).", "HSE06 single point (27 atoms, 18 k-points, spin-polarised, cell with vacuum): 32 min on 16 vCPUs (AMD EPYC).", "Together these used 222 vCPU-hours."]}}